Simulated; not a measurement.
{"formula": "CaTi2SnO6", "space_group": "Amm2", "property": "dielectric response", "method": {"name": "r²SCAN perturbation theory, at 0 K", "program": "dft", "known_error": "In our tests against measurements, in r²SCAN, electronic permittivities over 5, in transition metals' compounds, were typically 16% too high (12 crystals), and static ones under 20 in those compounds were 13% off (10, mostly measured at room temperature)."}, "notes": ["The indices and the reflectance, at normal incidence, hold well below the gap and above the vibrations, and the polarisability is by Clausius and Mossotti's relation. A single permittivity is a mean over directions, and the single index and the reflectance follow from the mean electronic permittivity. The principal indices are listed lowest first, and the birefringence is their spread.", "Tensors have x along a and y in the plane of a and b, and a Born tensor is that of the atom at its site's listed position, with a row for each direction of the field. An element's sites are numbered in the structure's order.", "The listed frequencies are harmonic, at Γ and transverse, with each degenerate set given once. Stability away from Γ wasn't calculated.", "The static permittivity is for a cell that keeps its shape, so it leaves out any part from a piezoelectric strain.", "The values leave out spin–orbit coupling.", "The remaining notes are on the crystal's structure and ground state.", "The gap in r²SCAN is typically 20 to 30% too narrow, by our tests."], "caution": "Some of these results are doubtful; see the notes after them.", "structure": {"cell": {"a": 3.711, "b": 7.502, "c": 9.218}, "sites": [["Ca", "2a", 0, 0, 0], ["Ti", "4e", 0.5, 0.2485, 0.281], ["Sn", "2a", 0, 0, 0.4975], ["O", "2b", 0.5, 0, 0.366], ["O", "2b", 0.5, 0, 0.8191], ["O", "4d", 0, 0.2383, 0.3482], ["O", "4e", 0.5, 0.1964, 0.0974]], "relaxed_in": "r²SCAN", "starting_structure": "a calculated one, made by putting other elements into a structure from the Materials Project or the Crystallography Open Database and relaxing it with the learned potential PET-OMat"}, "values": {"static_permittivity": 18.9, "electronic_permittivity": 5.07, "ionic_permittivity": 13.9, "refractive_index": 2.25, "principal_refractive_indices": [2.207, 2.263, 2.283], "birefringence": 0.076, "reflectance_below_the_gap": 0.148, "electronic_polarisability_Å3_per_formula_unit": 17.6, "static_permittivity_tensor": [[21.8, 0, 0], [0, 22.9, 0], [0, 0, 12.1]], "electronic_permittivity_tensor": [[5.12, 0, 0], [0, 5.21, 0], [0, 0, 4.87]], "born_charges_e": [{"site": "Ca", "mean": 2.63, "tensor": [[2.44, 0, 0], [0, 2.74, 0], [0, 0, 2.72]]}, {"site": "Ti", "mean": 4.96, "tensor": [[5.23, 0, 0], [0, 5.39, -0.39], [0, -0.21, 4.27]]}, {"site": "Sn", "mean": 3.14, "tensor": [[3.58, 0, 0], [0, 2.96, 0], [0, 0, 2.88]]}, {"site": "O1", "mean": -2.81, "tensor": [[-3.04, 0, 0], [0, -3.51, 0], [0, 0, -1.87]]}, {"site": "O2", "mean": -2.92, "tensor": [[-1.9, 0, 0], [0, -5.05, 0], [0, 0, -1.8]]}, {"site": "O3", "mean": -2.79, "tensor": [[-4.24, 0, 0], [0, -2.28, 0.83], [0, 0.51, -1.84]]}, {"site": "O4", "mean": -2.2, "tensor": [[-1.52, 0, 0], [0, -1.68, -0.23], [0, -0.21, -3.4]]}], "infrared_active_frequencies_cm-1": [109, 116, 137, 159, 185, 219, 240, 241, 257, 269, 298, 301, 309, 359, 372, 397, 405, 457, 492, 542, 591, 648, 789, 836], "permittivity_that_each_adds": [0.02, 0.2, 0.02, 0.74, 0.72, 0.35, 0.02, 0.93, 0.15, 0.02, 0.05, 3.38, 4.09, 0.39, 0.07, 0.28, 0.87, 0.35, 0.01, 0.31, 0.37, 0.16, 0.36, 0.0], "other_optical_frequencies_cm-1": [176, 259, 544], "highest_polar_longitudinal_frequency_cm-1": 891}, "ground_state": {"method": "r²SCAN", "program": "dft", "energy_above_hull_meV_per_atom": 39, "magnetic_order": "none"}, "notes_on_the_results": {"notes": ["The k-mesh may be coarse for the vibrations. It wasn't refined further, since a small error in their forces would change the static permittivity by under 4%.", "Of the 13.9 that the ions add to the mean permittivity, 4.09 comes from the vibration at 309 cm⁻¹ (kinetic energy 71% O and 28% Ti) and 3.38 from that at 301 cm⁻¹ (65% O and 35% Ti). The lowest vibration that adds 0.1 or more is at 116 cm⁻¹ (60% Sn, 20% Ca and 11% O), and adds 0.20. The polar vibrations' mean frequency, weighted by what each adds and taken over inverse squares, is 271 cm⁻¹.", "The lowest optical vibration's kinetic energy is 34% Sn, 34% Ti, 21% O and 11% Ca, and the highest one's 80% O and 19% Ti."]}, "run_times": {"this_property": ["r²SCAN DFPT Γ-point phonons, permittivity and Born charges with their ground state (10 atoms, 120 k-points, further k-points of its own for the field's response): 27 s on 16 vCPUs (AMD EPYC)."]}}